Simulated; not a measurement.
{"formula": "Tm2Te4SO14", "space_group": "P-1", "property": "orbital make-up of the electronic states", "method": {"name": "r²SCAN, with Löwdin's projections of the states", "program": "our DFT code", "known_error": "In our tests on 61 crystals, our DFT code and VASP agreed within 0.05 eV on a centre and 1 point on a share nine times in ten, but another choice of orbitals often changes a share by 10 to 60% of itself, and typically moves a centre by 0.1 eV, or by 0.3 for an early metal's d and 0.7 for a metal's p."}, "notes": ["Our DFT code projects the states on free atoms' orbitals, made orthogonal by Löwdin's method, and our own script averages over energy, so counts and shares are approximate.", "A shell's centre is the mean energy of the middle 80% of its filled states, over all its element's atoms, and its marks are the means around their 10% and 90% points. Its count includes its share of the bonds, so a formally empty shell has one too.", "What a shell has below the lowest energy that is counted, as in the 2s bands of N, O and F, is left out, so its count can be short.", "Energies are from the valence-band top, and states are counted down to −12 eV, or −17 for Te 5s. A shell may have gaps between its marks, so its centre is a mean and needn't be a level. Weight in a distant band can pull a mark far out, and the centre too.", "The shares of the highest filled and the lowest empty state are means over any states that are degenerate with them. Those within 0.3 eV can differ, since a flatter band nearby can outweigh that state.", "The rest of the states lies in shells that aren't named, such as most elements' outer s, or in no orbital, as between the atoms. Most metals' empty p shells aren't projected on, so their neighbours' counts and shares take in part of that weight.", "The d shell of Tm is wide enough to take in part of the neighbours' states, so its weight in the filled states can be too high.", "These states are calculated without spin–orbit coupling, which would split Te 5p.", "The remaining notes are on the crystal's structure and ground state.", "Tm is calculated as trivalent, with its 4f electrons held in the core, so their moment and levels are left out. Its PAW file is pslibrary's, regenerated with an added f projector that was set by agreement with VASP.", "Tm's empty 4f level may really lie below the conduction band, and narrow the gap.", "The gap in r²SCAN is usually too narrow, unless a real 4f level lies inside it.", "The ground state's values with spin–orbit coupling are our DFT code's without it, plus the changes that VASP finds in r²SCAN, since our DFT code can't add it with our PAW files that hold 4f electrons in the core."], "values": {"filled_shells": {"Tm 5d": {"electrons_per_atom": 1.1, "centre_eV": -3.27, "lower_mark_eV": -6.7, "upper_mark_eV": -1.2}, "Te 5s": {"electrons_per_atom": 1.4, "centre_eV": -7.89, "lower_mark_eV": -10.5, "upper_mark_eV": -0.8}, "Te 5p": {"electrons_per_atom": 1.9, "centre_eV": -4.11, "lower_mark_eV": -6.6, "upper_mark_eV": -1.0}, "S 3p": {"electrons_per_atom": 1.2, "centre_eV": -6.3, "lower_mark_eV": -6.8, "upper_mark_eV": -3.6}, "O 2p": {"electrons_per_atom": 5.0, "centre_eV": -2.64, "lower_mark_eV": -6.3, "upper_mark_eV": -0.6}}, "shares_within_0.3_eV_of_the_valence_band_top_percent": {"O 2p": 78, "Te 5s": 10, "Te 5p": 9, "Tm 5d": 1, "the rest": 2}, "shares_within_0.3_eV_of_the_conduction_band_bottom_percent": {"Te 5p": 61, "O 2p": 20, "Tm 5d": 3, "Te 5s": 1, "the rest": 15}, "shares_of_the_highest_filled_state_percent": {"O 2p": 74, "Te 5p": 12, "Te 5s": 11, "Tm 5d": 1, "the rest": 2}, "shares_of_the_lowest_empty_state_percent": {"Te 5p": 61, "O 2p": 19, "Tm 5d": 4, "Te 5s": 1, "the rest": 15}}, "structure": {"cell": {"a": 6.765, "b": 9.3, "c": 9.835, "alpha": 90.23, "beta": 72.81, "gamma": 89.02}, "sites": [["Tm", "2i", 0.1279, 0.1947, 0.4219], ["Tm", "2i", 0.25, 0.9804, 0.7181], ["Te", "2i", 0.1214, 0.2519, 0.0427], ["Te", "2i", 0.2679, 0.9003, 0.2136], ["Te", "2i", 0.4292, 0.6369, 0.8565], ["Te", "2i", 0.4445, 0.6964, 0.4589], ["S", "2i", 0.019, 0.4531, 0.7142], ["O", "2i", 0.0236, 0.9263, 0.3692], ["O", "2i", 0.0216, 0.3769, 0.5817], ["O", "2i", 0.0786, 0.4019, 0.2848], ["O", "2i", 0.0837, 0.1221, 0.1964], ["O", "2i", 0.0978, 0.6253, 0.1588], ["O", "2i", 0.1719, 0.1117, 0.9037], ["O", "2i", 0.2222, 0.8132, 0.5629], ["O", "2i", 0.2359, 0.4723, 0.7164], ["O", "2i", 0.2283, 0.7839, 0.8768], ["O", "2i", 0.3526, 0.1637, 0.5634], ["O", "2i", 0.398, 0.7357, 0.2774], ["O", "2i", 0.4102, 0.0309, 0.2939], ["O", "2i", 0.4224, 0.2524, 0.0426], ["O", "2i", 0.4305, 0.3194, 0.3317]], "relaxed_in": "r²SCAN", "starting_structure": "a measured one from the Crystallography Open Database"}, "ground_state": {"method": "r²SCAN", "program": "our DFT code", "energy_above_hull_meV_per_atom": 0, "magnetic_order_without_4f_moments": "none"}, "run_times": {"this_property": ["Our DFT code, r²SCAN single point with density of states (42 atoms, 36 k-points, 324-point k-mesh for the density of states): 2.9 min on 16 vCPUs (AMD EPYC)."]}}